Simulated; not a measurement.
{"formula": "Hf3PdSb7", "space_group": "Pnma", "property": "electric field gradients and quadrupole couplings", "method": {"name": "r²SCAN", "program": "dft", "known_error": "In our tests on 74 crystals, 83 quadrupole couplings of various elements lay typically 10% from the measured ones, and within 25% four times in five, though small ones can be far off."}, "notes": ["The gradients are for atoms at rest. Vzz is the tensor's principal value of largest size. A coupling is the size of eQVzz/h, for the isotope's tabulated quadrupole moment Q (Stone, IAEA, INDC(NDS)-0833, 2021). A site's number counts its element's sites in the structure's order.", "Spin–orbit coupling is left out, which can move the gradients at and beside Hf and Sb. In our tests it moved some heavy elements' by next to nothing, and Bi's in Bi₂Se₃ by over half."], "caution": "Some of these results are doubtful; see the notes after them.", "values": {"sites": {"Hf1": {"Vzz_1e21_V_per_m2": -10.6, "asymmetry": 0.58, "isotope": "177Hf", "quadrupole_coupling_size_MHz": 862, "highest_NQR_line_MHz": 178}, "Hf2": {"Vzz_1e21_V_per_m2": -17.3, "asymmetry": 0.43, "isotope": "177Hf", "quadrupole_coupling_size_MHz": 1409, "highest_NQR_line_MHz": 296}, "Hf3": {"Vzz_1e21_V_per_m2": -12.8, "asymmetry": 0.51, "isotope": "177Hf", "quadrupole_coupling_size_MHz": 1044, "highest_NQR_line_MHz": 218}, "Pd": {"Vzz_1e21_V_per_m2": null}, "Sb1": {"Vzz_1e21_V_per_m2": 30.4, "asymmetry": 0.96, "Vzz_axis": "at 82° to its shortest bond (to Pd)", "isotope": "121Sb", "quadrupole_coupling_size_MHz": 399, "highest_NQR_line_MHz": 106}, "Sb2": {"Vzz_1e21_V_per_m2": -26.8, "asymmetry": 0.38, "Vzz_axis": "at 43° to its shortest bond (to Hf)", "isotope": "121Sb", "quadrupole_coupling_size_MHz": 351, "highest_NQR_line_MHz": 103}, "Sb3": {"Vzz_1e21_V_per_m2": 21.6, "asymmetry": 0.98, "isotope": "121Sb", "quadrupole_coupling_size_MHz": 284, "highest_NQR_line_MHz": 75.4}, "Sb4": {"Vzz_1e21_V_per_m2": 32.9, "asymmetry": 0.11, "Vzz_axis": "towards a neighbouring Pd", "isotope": "121Sb", "quadrupole_coupling_size_MHz": 432, "highest_NQR_line_MHz": 129}, "Sb5": {"Vzz_1e21_V_per_m2": 7.5, "asymmetry": 0.45, "Vzz_axis": "at 63° to its shortest bond (to Hf)", "isotope": "121Sb", "quadrupole_coupling_size_MHz": 98.4, "highest_NQR_line_MHz": 28.5}, "Sb6": {"Vzz_1e21_V_per_m2": -17.2, "asymmetry": 0.52, "Vzz_axis": "at 89° to its shortest bond (to Pd)", "isotope": "121Sb", "quadrupole_coupling_size_MHz": 225, "highest_NQR_line_MHz": 64.5}, "Sb7": {"Vzz_1e21_V_per_m2": -19.9, "asymmetry": 0.83, "Vzz_axis": "at 90° to its shortest bond (to Pd)", "isotope": "121Sb", "quadrupole_coupling_size_MHz": 261, "highest_NQR_line_MHz": 71.1}}}, "structure": {"cell": {"a": 17.554, "b": 3.966, "c": 14.652}, "sites": [["Hf", "4c", 0.1073, 0.25, 0.0868], ["Hf", "4c", 0.1303, 0.25, 0.5324], ["Hf", "4c", 0.1516, 0.25, 0.8113], ["Pd", "4c", 0.0645, 0.25, 0.3101], ["Sb", "4c", 0.2172, 0.25, 0.3202], ["Sb", "4c", 0.252, 0.25, 0.9801], ["Sb", "4c", 0.2725, 0.25, 0.6479], ["Sb", "4c", 0.4059, 0.25, 0.1765], ["Sb", "4c", 0.4283, 0.25, 0.4401], ["Sb", "4c", 0.4634, 0.25, 0.929], ["Sb", "4c", 0.4795, 0.25, 0.6951]], "relaxed_in": "r²SCAN", "starting_structure": "a calculated one from the Materials Project"}, "ground_state": {"method": "r²SCAN", "program": "dft", "energy_above_hull_meV_per_atom": 5, "magnetic_order": "none"}, "notes_on_the_results": {"notes": ["In 10²¹ V/m², Vzz comes out as +1.02 (asymmetry 0.87) at Pd. That isn't given as a value, since it changes much with the k-points.", "By Löwdin's projections, Sb1's p orbital along the axis of Vzz holds 0.93 electrons, and the two across it 1.19 each on average; Sb2's p orbital along the axis of Vzz holds 1.31 electrons, and the two across it 1.05 each on average; Sb4's p orbital along the axis of Vzz holds 0.99 electrons, and the two across it 1.23 each on average. These counts move charge from anions to cations, so they compare only between sites with like neighbours, and to about 0.03 electron. In our tests such counts followed large changes of a gradient, but not always those of about 10%.", "At Hf1, Hf2 and Hf3, a coarser mesh of k-points may change the gradient by up to a quarter, or by 0.04 × 10²¹ V/m² where it is small.", "Where the asymmetry is near 1, Vzz's sign and axis say little."]}, "run_times": {"this_property": ["r²SCAN single point with electric field gradients, 2 runs (44 atoms): 58 s (56 k-points) and 2.3 min (108 k-points) on 16 vCPUs.", "r²SCAN single point (44 atoms, 108 k-points): 5.1 min on 16 vCPUs (Intel Xeon).", "Together these used 2.2 vCPU-hours."]}}